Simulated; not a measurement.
{"formula": "CaMnAl4", "space_group": "Pmma", "property": "Bader charges", "method": {"name": "r²SCAN, with Bader's analysis of the density", "program": "our DFT code", "known_error": "In our tests on over 100 crystals, our DFT code's and VASP's mean charges of an element differed by 0.01 e in the median, and by about 0.3 e at most, in perchlorates, where our DFT code's match a calculation with all the electrons."}, "notes": ["Sites are numbered by element in the order of the structure's list, and are given only where an element's atoms differ by 0.05 e or more.", "A Bader charge is not an oxidation state: in a salt it's usually smaller, and in an alloy it also counts how the atoms share the space.", "Our own script averages the atoms' charges, and gives any maximum of the density on a bond between two like atoms of a non-metal or metalloid to those atoms.", "Electrons between the atoms, as in an electride, count as an atom's unless the density has a maximum there.", "The remaining notes are on the crystal's structure and ground state.", "r²SCAN can give a metal moments that are too large, or that the real one lacks, and can choose the wrong order."], "values": {"mean_charges_e": {"Ca": 1.3, "Mn": -2.98, "Al": 0.42}, "charges_of_unlike_sites_e": {"Al1": 1.06, "Al2": 0.29, "Al3": 0.17}, "mean_basin_volumes_Å3": {"Ca": 14.1, "Mn": 28.4, "Al": 16.8}}, "structure": {"cell": {"a": 7.88, "b": 4.005, "c": 6.96}, "sites": [["Ca", "2e", 0.25, 0, 0.383], ["Mn", "2e", 0.25, 0, 0.8042], ["Al", "2a", 0, 0, 0], ["Al", "2f", 0.25, 0.5, 0.0432], ["Al", "4j", 0.0611, 0.5, 0.7007]], "relaxed_in": "r²SCAN", "starting_structure": "a calculated one from the Alexandria database"}, "ground_state": {"method": "r²SCAN", "program": "our DFT code", "energy_above_hull_meV_per_atom": 71, "magnetic_order": "ferromagnetic"}, "run_times": {"this_property": ["Our DFT code, r²SCAN single point with Bader charges (12 atoms, 400 k-points, spin-polarised): 35 s on 16 vCPUs (AMD EPYC)."]}}